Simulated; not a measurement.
{"formula": "Sc2MnPt3Si4", "space_group": "P-4m2", "property": "plasma frequency and Fermi velocity", "method": {"name": "r²SCAN", "program": "The DFT code and BoltzTraP2 26.3.1", "known_error": "In our tests on 28 metals, its plasma frequencies missed the measured ones by 13% in the median and were mostly too high, most of all in the magnets Fe and FeSn, at 1.7 and 2.6 times the measured."}, "notes": ["BoltzTraP2 interpolated the bands from 792 irreducible k-points. The sums over the Fermi surface are at 300 K, without spin–orbit coupling, averaged over magnetic domains. The plasma frequency is Drude's, unscreened. All electrons are taken to have one mean free path λ, which isn't calculated. Correlations that make electrons heavier are left out.", "These are the figures of the magnetic order that is given, and can change much with that order.", "The remaining notes are on the crystal's structure and ground state.", "r²SCAN can give a metal moments that are too large, or that the real one lacks, and can choose the wrong order."], "caution": "The crystal's structure or ground state is in some doubt; see the notes after the results.", "structure": {"cell": {"a": 3.867, "c": 10.719}, "sites": [["Sc", "2g", 0, 0.5, 0.234], ["Mn", "1a", 0, 0, 0], ["Pt", "1b", 0.5, 0.5, 0], ["Pt", "2g", 0, 0.5, 0.6363], ["Si", "1c", 0.5, 0.5, 0.5], ["Si", "1d", 0, 0, 0.5], ["Si", "2g", 0, 0.5, 0.856]], "relaxed_in": "r²SCAN", "starting_structure": "a calculated one from the Alexandria database"}, "values": {"plasma_frequency_eV": 2.72, "rms_fermi_velocity_1e5_m_per_s": 3.65, "resistivity_times_mean_free_path_1e-16_ohm_m2": 26.7, "lowest_plasma_frequency_eV": 2.14, "highest_plasma_frequency_eV": 2.97, "resistivity_times_mean_free_path_along_best_axis_1e-16_ohm_m2": 23.5, "resistivity_times_mean_free_path_along_worst_axis_1e-16_ohm_m2": 36.7}, "ground_state": {"method": "r²SCAN", "program": "dft", "energy_above_hull_meV_per_atom": 19, "magnetic_order": "antiferromagnetic"}, "notes_on_the_results": {"notes": ["The plasma frequency is 2.97 eV in the ab plane and 2.14 along c, with a root mean square of 2.72. On their own k-mesh, these sums have 0.34 states per eV and atom at the Fermi level.", "The resistivity times λ is 23.5 × 10⁻¹⁶ Ω m² in the ab plane and 36.7 along c, with a harmonic mean of 26.7.", "The remaining notes are on the crystal's structure and ground state.", "In its magnetic order, a distortion shifts atoms by up to 0.01 Å, which is averaged out in the structure that is given."]}, "run_times": {"this_property": ["r²SCAN single point with band energies, 8 runs (20 atoms, 320 k-points, spin-polarised): from 45 s (bands at 51 k-points) to 5.4 min (bands at 320 k-points) on 16 vCPUs, summing to 20 min.", "BoltzTraP2, band interpolation and Boltzmann transport, 4 runs (20 atoms, 16 bands): from 3 s (51 irreducible k-points) to 7 s (792 irreducible k-points) on 4 vCPUs (AMD EPYC), summing to 18 s.", "Together these used 5.3 vCPU-hours."]}}